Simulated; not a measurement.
{"series": "dissociative adsorption, as the crystal changes (reaction: In(CH₃)₃(g) → In(CH₃)₂* + CH₃*; face: (111)A-2×2; cover of the other sites: none; site: two bonded surface atoms)", "what_changes": "the crystal", "about": "These values are gathered from the members' own records, and the series may have further members that aren't given here. A pair of members is compared in the methods that have both. The methods disagree on it if two put it in opposite orders, each by more than any stated margin, and it's otherwise too close to tell if one is within that margin. Signs are counted likewise. A percentage is null where the mean size is within the margin. Agreement between methods doesn't show that they're right.", "quantities": [{"quantity": "the adsorption energy, in eV", "methods_and_checks": ["Plane-wave PAW DFT on slabs in the DFT code, with no zero-point terms. A learned potential proposed the structures, r²SCAN+rVV10 converged them, and any other method is a single point on those. This sort of step missed our check against measurements. Against 3 measured activation energies of hydrides' and HCl's sticking on Si(001) and Ge(001), with zero-point terms added and the lowest of our mechanisms for each, r²SCAN+rVV10 was off by 0.33 eV on average (98% of their mean size), and too low in each. On the same structures the error was 0.26 eV (77%) in HSE06-D3(BJ), 0.21 eV (62%) in rev-vdW-DF2, 0.19 eV (57%) in RPBE. An apparent activation energy of sticking is only a rough measure of the saddle's energy from the gas. RPBE has no dispersion term, so can put a state that dispersion binds, as it does a large adsorbed molecule, far too high. The methods' agreement is therefore also counted without it."], "members": [{"member": "GaAs, at two bonded surface atoms (bare Ga and bare As)", "r²SCAN+rVV10": -0.79, "HSE06-D3(BJ)": -0.96, "rev-vdW-DF2": -0.61, "RPBE": 0.23, "ωB97M-V": -0.85}, {"member": "InP, at two bonded surface atoms (bare In and bare P)", "r²SCAN+rVV10": -0.99, "HSE06-D3(BJ)": -1.11, "rev-vdW-DF2": -0.74, "RPBE": 0.12, "ωB97M-V": -1.01}], "agreement": {"margin": 0.03, "all methods but RPBE": {"on_each_member's_sign": {"agree": 2, "disagree": 0}, "on_each_pair's_order": {"agree": 1, "disagree": 0}}, "all methods": {"on_each_member's_sign": {"agree": 0, "disagree": 2}, "on_each_pair's_order": {"agree": 1, "disagree": 0}}, "HSE06-D3(BJ) against r²SCAN+rVV10": {"on_each_member's_sign": {"agree": 2, "disagree": 0}, "on_each_pair's_order": {"agree": 1, "disagree": 0}, "mean_difference": -0.145, "mean_absolute_difference_as_percent_of_the_mean_size": 16.3, "mean_absolute_difference_in_changes_between_members_as_percent_of_their_mean_size": 25.0}, "rev-vdW-DF2 against r²SCAN+rVV10": {"on_each_member's_sign": {"agree": 2, "disagree": 0}, "on_each_pair's_order": {"agree": 1, "disagree": 0}, "mean_difference": 0.215, "mean_absolute_difference_as_percent_of_the_mean_size": 24.2, "mean_absolute_difference_in_changes_between_members_as_percent_of_their_mean_size": 35.0}, "ωB97M-V against r²SCAN+rVV10": {"on_each_member's_sign": {"agree": 2, "disagree": 0}, "on_each_pair's_order": {"agree": 1, "disagree": 0}, "mean_difference": -0.04, "mean_absolute_difference_as_percent_of_the_mean_size": 4.5, "mean_absolute_difference_in_changes_between_members_as_percent_of_their_mean_size": 20.0}, "RPBE against r²SCAN+rVV10": {"on_each_member's_sign": {"agree": 0, "disagree": 2}, "on_each_pair's_order": {"agree": 1, "disagree": 0}, "mean_difference": 1.06, "mean_absolute_difference_as_percent_of_the_mean_size": 119.7, "mean_absolute_difference_in_changes_between_members_as_percent_of_their_mean_size": 45.0}}}, {"quantity": "the reaction energy, in eV", "methods_and_checks": ["Plane-wave PAW DFT on slabs in the DFT code, with no zero-point terms. A learned potential proposed the structures, r²SCAN+rVV10 converged them, and any other method is a single point on those. This sort of step missed our check against measurements. Against 3 measured activation energies of hydrides' and HCl's sticking on Si(001) and Ge(001), with zero-point terms added and the lowest of our mechanisms for each, r²SCAN+rVV10 was off by 0.33 eV on average (98% of their mean size), and too low in each. On the same structures the error was 0.26 eV (77%) in HSE06-D3(BJ), 0.21 eV (62%) in rev-vdW-DF2, 0.19 eV (57%) in RPBE. An apparent activation energy of sticking is only a rough measure of the saddle's energy from the gas. RPBE has no dispersion term, so can put a state that dispersion binds, as it does a large adsorbed molecule, far too high. The methods' agreement is therefore also counted without it."], "members": [{"member": "GaAs, at two bonded surface atoms (bare Ga and bare As)", "r²SCAN+rVV10": -1.67, "HSE06-D3(BJ)": -1.86, "rev-vdW-DF2": -1.26, "RPBE": -0.31, "ωB97M-V": -1.63}, {"member": "InP, at two bonded surface atoms (bare In and bare P)", "r²SCAN+rVV10": -1.77, "HSE06-D3(BJ)": -1.96, "rev-vdW-DF2": -1.41, "RPBE": -0.51, "ωB97M-V": -1.73}], "agreement": {"margin": 0.03, "all methods but RPBE": {"on_each_member's_sign": {"agree": 2, "disagree": 0}, "on_each_pair's_order": {"agree": 1, "disagree": 0}}, "all methods": {"on_each_member's_sign": {"agree": 2, "disagree": 0}, "on_each_pair's_order": {"agree": 1, "disagree": 0}}, "HSE06-D3(BJ) against r²SCAN+rVV10": {"on_each_member's_sign": {"agree": 2, "disagree": 0}, "on_each_pair's_order": {"agree": 1, "disagree": 0}, "mean_difference": -0.19, "mean_absolute_difference_as_percent_of_the_mean_size": 11.0, "mean_absolute_difference_in_changes_between_members_as_percent_of_their_mean_size": 0.0}, "rev-vdW-DF2 against r²SCAN+rVV10": {"on_each_member's_sign": {"agree": 2, "disagree": 0}, "on_each_pair's_order": {"agree": 1, "disagree": 0}, "mean_difference": 0.385, "mean_absolute_difference_as_percent_of_the_mean_size": 22.4, "mean_absolute_difference_in_changes_between_members_as_percent_of_their_mean_size": 50.0}, "ωB97M-V against r²SCAN+rVV10": {"on_each_member's_sign": {"agree": 2, "disagree": 0}, "on_each_pair's_order": {"agree": 1, "disagree": 0}, "mean_difference": 0.04, "mean_absolute_difference_as_percent_of_the_mean_size": 2.3, "mean_absolute_difference_in_changes_between_members_as_percent_of_their_mean_size": 0.0}, "RPBE against r²SCAN+rVV10": {"on_each_member's_sign": {"agree": 2, "disagree": 0}, "on_each_pair's_order": {"agree": 1, "disagree": 0}, "mean_difference": 1.31, "mean_absolute_difference_as_percent_of_the_mean_size": 76.2, "mean_absolute_difference_in_changes_between_members_as_percent_of_their_mean_size": 100.0}}}]}